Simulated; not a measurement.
{"formula": "La2PtAu3", "space_group": "Pmm2", "property": "orbital make-up of the electronic states", "method": {"name": "r²SCAN, with Löwdin's projections of the states", "program": "our DFT code", "known_error": "In our tests on 61 crystals, our DFT code and VASP agreed within 0.05 eV on a centre and 1 point on a share nine times in ten, but another choice of orbitals often changes a share by 10 to 60% of itself, and typically moves a centre by 0.1 eV, or by 0.3 for an early metal's d and 0.7 for a metal's p."}, "notes": ["Our DFT code projects the states on free atoms' orbitals, made orthogonal by Löwdin's method, and our own script averages over energy, so counts and shares are approximate.", "A shell's centre is the mean energy of the middle 80% of its filled states, over all its element's atoms, and its marks are the means around their 10% and 90% points. Its count includes its share of the bonds, so a formally empty shell has one too.", "Energies are from the Fermi level, and states are counted down to −12 eV, or −17 for La 5d. A shell may have gaps between its marks, so its centre is a mean and needn't be a level. Weight in a distant band can pull a mark far out, and the centre too.", "Densities of states are of both spins, and are converged to about 5%, except beside narrow peaks and in dips. Those at the Fermi level are averaged over about 0.1 eV, so beside a steep edge they take in its tail.", "The rest of the states lies in shells that aren't named, such as most elements' outer s, or in no orbital, as between the atoms. Most metals' empty p shells aren't projected on, so their neighbours' counts and shares take in part of that weight.", "The d shell of La is wide enough to take in part of the neighbours' states, so its weight in the filled states and at the Fermi level can be too high.", "The f shell of La is empty in the free atom, so its count is mixed in from other states, and its weight in the filled states and at the Fermi level depends much on the projection.", "These states are calculated without spin–orbit coupling, which would split Au 5d and Pt 5d."], "structure": {"cell": {"a": 3.79, "b": 4.385, "c": 8.716}, "sites": [["La", "1a", 0, 0, 0], ["La", "1b", 0, 0.5, 0.4708], ["Pt", "1c", 0.5, 0, 0.3405], ["Au", "1c", 0.5, 0, 0.6496], ["Au", "1d", 0.5, 0.5, 0.1508], ["Au", "1d", 0.5, 0.5, 0.8352]], "relaxed_in": "r²SCAN", "starting_structure": "a calculated one from the Alexandria database"}, "values": {"filled_shells": {"La 5d": {"electrons_per_atom": 2.1, "centre_eV": -2.93, "lower_mark_eV": -5.9, "upper_mark_eV": -0.2}, "La 4f": {"electrons_per_atom": 0.2, "centre_eV": -2.47, "lower_mark_eV": -5.4, "upper_mark_eV": -0.2}, "Pt 5d": {"electrons_per_atom": 9.1, "centre_eV": -2.92, "lower_mark_eV": -5.0, "upper_mark_eV": -1.8}, "Au 5d": {"electrons_per_atom": 9.6, "centre_eV": -4.76, "lower_mark_eV": -5.9, "upper_mark_eV": -3.1}}, "states_at_the_fermi_level_per_eV_per_atom": 0.59, "mean_states_per_eV_per_atom_in_ranges_from_the_fermi_level": {"−1.5 to 0 eV": 0.4, "−0.3 to 0 eV": 0.57, "0 to 0.3 eV": 0.67, "0 to 1.5 eV": 0.77}, "shares_at_the_fermi_level_percent": {"La 5d": 52, "La 4f": 6, "Au 5d": 5, "Pt 5d": 5, "the rest": 32}, "states_at_the_fermi_level_per_eV_per_atom_of_its_element": {"La 5d": 0.91, "La 4f": 0.11, "Pt 5d": 0.16, "Au 5d": 0.057}}, "ground_state": {"method": "r²SCAN", "program": "our DFT code", "energy_above_hull_meV_per_atom": 27, "magnetic_order": "none"}, "notes_on_the_results": {"notes": ["Within 1.5 eV of the Fermi level the density of states, per eV and atom and averaged over about 0.1 eV, is highest (1.28) at +1.35 eV. Within 1.5 eV of the Fermi level it is lowest (0.25) at −0.90 eV."]}, "run_times": {"this_property": ["Our DFT code, r²SCAN single point with density of states (6 atoms, 288 k-points, 2,040-point k-mesh for the density of states): 21 s on 16 vCPUs (AMD EPYC)."]}}